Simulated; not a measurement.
{"formula": "Ca8Sb5As", "space_group": "I-4", "property": "orbital make-up of the electronic states", "method": {"name": "r²SCAN+rVV10, with Löwdin's projections of the states", "program": "our DFT code", "known_error": "In our tests on 61 crystals, our DFT code and VASP agreed within 0.05 eV on a centre and 1 point on a share nine times in ten, but another choice of orbitals often changes a share by 10 to 60% of itself, and typically moves a centre by 0.1 eV, or by 0.3 for an early metal's d and 0.7 for a metal's p."}, "notes": ["Our DFT code projects the states on free atoms' orbitals, made orthogonal by Löwdin's method, and our own script averages over energy, so counts and shares are approximate.", "A shell's centre is the mean energy of the middle 80% of its filled states, over all its element's atoms, and its marks are the means around their 10% and 90% points. Its count includes its share of the bonds, so a formally empty shell has one too.", "Energies are from the Fermi level, and states are counted down to −17 eV. A shell may have gaps between its marks, so its centre is a mean and needn't be a level. Weight in a distant band can pull a mark far out, and the centre too.", "Densities of states are of both spins, and are converged to about 5%, except beside narrow peaks and in dips. Those at the Fermi level are averaged over about 0.1 eV, so beside a steep edge they take in its tail.", "The rest of the states lies in shells that aren't named, such as most elements' outer s, or in no orbital, as between the atoms. Most metals' empty p shells aren't projected on, so their neighbours' counts and shares take in part of that weight.", "The empty d shell of Ca is projected on for the shares, and not for the counts.", "The d shell of Ca is wide enough to take in part of the neighbours' states, so its weight at the Fermi level can be too high.", "These states are calculated without spin–orbit coupling, which would split Sb 5p."], "structure": {"cell": {"a": 9.312, "c": 9.396}, "sites": [["Ca", "8g", 0.0709, 0.1884, 0.3013], ["Ca", "8g", 0.0742, 0.3281, 0.956], ["Sb", "2a", 0, 0, 0], ["Sb", "8g", 0.1225, 0.2513, 0.6287], ["As", "2c", 0, 0.5, 0.25]], "relaxed_in": "r²SCAN+rVV10", "starting_structure": "a calculated one from the Alexandria database"}, "values": {"filled_shells": {"Sb 5s": {"electrons_per_atom": 1.8, "centre_eV": -8.29, "lower_mark_eV": -8.7, "upper_mark_eV": -7.2}, "Sb 5p": {"electrons_per_atom": 4.7, "centre_eV": -1.34, "lower_mark_eV": -2.7, "upper_mark_eV": -0.3}, "As 4s": {"electrons_per_atom": 1.8, "centre_eV": -9.49, "lower_mark_eV": -9.6, "upper_mark_eV": -8.5}, "As 4p": {"electrons_per_atom": 4.9, "centre_eV": -1.3, "lower_mark_eV": -2.5, "upper_mark_eV": -0.4}}, "states_at_the_fermi_level_per_eV_per_atom": 0.67, "mean_states_per_eV_per_atom_in_ranges_from_the_fermi_level": {"−1.5 to 0 eV": 0.92, "−0.3 to 0 eV": 0.65, "0 to 0.3 eV": 0.4, "0 to 1.5 eV": 0.096}, "shares_at_the_fermi_level_percent": {"Sb 5p": 67, "Ca 3d": 24, "As 4p": 6, "the rest": 3}, "states_at_the_fermi_level_per_eV_per_atom_of_its_element": {"Ca 3d": 0.28, "Sb 5s": 0.007, "Sb 5p": 1.25, "As 4s": 0.005, "As 4p": 0.54}}, "ground_state": {"method": "r²SCAN+rVV10", "program": "our DFT code", "energy_above_hull_meV_per_atom": 36, "magnetic_order": "none"}, "notes_on_the_results": {"notes": ["Within 1.5 eV of the Fermi level the density of states, per eV and atom and averaged over about 0.1 eV, is highest (1.23) at −0.75 eV. It stays above half of that from −0.97 to −0.23 eV. Within 1.5 eV of the Fermi level it is lowest (0.000) at +1.35 eV.", "The remaining notes are on the crystal's structure and ground state.", "The ground state's Fermi level lies about 0.7 eV below a gap of about 1.4 eV, with 2 holes between them for every 14 atoms."]}, "run_times": {"this_property": ["Our DFT code, r²SCAN+rVV10 single point with density of states, 2 runs (14 atoms, 6×6×6 k-mesh, 10×10×10 k-mesh for the density of states): 72 to 92 s each on 16 vCPUs (AMD EPYC).", "Of these, the runs added for the analysis of the shells (methods run: r²SCAN+rVV10) used 19 vCPU-minutes.", "Of these, the runs added for the analysis of the Fermi level (methods run: r²SCAN+rVV10) used 25 vCPU-minutes.", "A calculation may also rest on runs that weren't added for it."]}}